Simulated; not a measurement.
{"formula": "BeSiN2", "space_group": "Pna2_1", "property": "the bulk modulus, at the volume where the RPA's energy is least", "method": {"name": "the RPA on the bulk modulus, starting from the crystal as relaxed in r²SCAN", "program": "VASP 6.6.1; our DFT code", "by_quantity": ["bulk modulus: RPA"], "in_general": "Exact exchange plus correlation in the random-phase approximation (RPA), on r²SCAN's orbitals (usually PBEsol's with Na), at five volumes, without vibrations. The ground state's method gives the curve's shape. Against measurements listed by Goldzak et al. (2022) and Levämäki et al. (2014), it missed on average by 2% for seven simple insulators, 4% for ten nonmagnetic transition metals and 7% for five soft metals. r²SCAN missed by 3, 8 and 6%. VASP gives the exchange and correlation energies, or our DFT code for a soft metal, and the other repeats them only in a separate check. Our own scripts choose the cells, combine and extrapolate the runs, and fit the curve.", "caveats": ["The error is judged from the energies' scatter and their changes with the settings, and from the error of the volume, on which a modulus depends steeply. It leaves out the RPA's own error."]}, "notes": ["VASP calculated the energy by the RPA, with exact exchange, on r²SCAN's orbitals, at 6.82, 7.54, 8.33, 9.21 and 10.18 Å³ per atom. The cell's shape changes as it does under a slight pressure in r²SCAN. At each volume, r²SCAN relaxed the atoms.", "The exact exchange has a correction for the frozen outer core of Si, from separate runs with and without those shells in the valence.", "The error is judged from the energies' scatter and their changes with the settings, and from the error of the volume, on which a modulus depends steeply. It leaves out the RPA's own error. The calculations went as far as 36 k-points, with reduced cutoffs on the finest mesh."], "values": {"bulk_modulus_by_the_RPA_in_GPa": 237}, "structure": {"cell": {"a": 4.971, "b": 5.741, "c": 4.673}, "sites": [["Be", "4a", 0.083, 0.1253, 0], ["Si", "4a", 0.0851, 0.6251, -0.0003], ["N", "4a", 0.0847, 0.1281, 0.3795], ["N", "4a", 0.0791, 0.6221, 0.374]], "relaxed_in": "r²SCAN", "starting_structure": "a measured one from the Crystallography Open Database"}, "notes_on_the_results": {"notes": ["Bulk modulus by the RPA: 237 ± 11 GPa, at zero pressure and without vibrations. That is at 8.36 Å³ per atom, where its energy is least.", "From the same cells r²SCAN gives 236 GPa, at its own 8.33 Å³ per atom. The two methods' own moduli differ by no more than the error, so this doesn't settle which is the larger.", "At those volumes the RPA's energy lies 289, 71, 0, 55 and 211 meV per atom above the lowest of them, and r²SCAN's figures are 277, 65, 0, 58 and 216.", "r²SCAN's curve is scaled and tilted to fit the RPA's energies, which scatter about it by 0.5 meV per atom. The symmetry is kept, so nothing here tests whether the crystal is stable."], "on_the_method": {"uncertainty_of_the_calculation": {"bulk modulus": "10 GPa"}}}, "run_times": {"this_calculation": ["Our DFT code, r²SCAN relaxation in a fixed cell, 8 runs (16 atoms, 300 k-points): from 7 s to 21 s (both of those: 4 steps) on 16 vCPUs, summing to 1.7 min."]}}